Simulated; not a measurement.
{"formula": "LuMn2O5", "space_group": "Pbam", "property": "magnetic ordering temperature, exchange couplings and magnons", "method": {"name": "r²SCAN+U (U = 1.7 eV on Mn) fit to collinear orders' energies, with a classical Monte Carlo", "program": "The DFT code and UppASD 6.0.2", "known_error": "On oxides and fluorides with a U it was mostly too low, and came within a quarter of the measured ordering temperature for 7 of 9 in our first test but only 1 of 11 in a second, where it gave 0.1 to 2 times the measured one, and it was far too high for a ferromagnetic iodide."}, "notes": ["These values belong to the calculated collinear order, which may well not be the real one, and another order would have others.", "The couplings are from the energies of collinear orders, with the relaxed crystal held. 24 runs were made, in cells of up to 64 atoms. The k-meshes have 12 to 24 points.", "The Curie–Weiss temperature is much rougher than an ordering temperature, and can have the wrong sign where couplings compete.", "A coupling's neighbours are the number of such pairs that an atom of its first site has, on average.", "With a U the couplings and magnons may still be too strong. Classical spins order too low, which can hide that in the temperature.", "An element's sites are numbered as they come in the structure.", "The remaining notes are on the crystal's structure and ground state.", "In our tests on oxides, the gap in r²SCAN with a U missed measured ones by 0.5 eV on average, and was about as often too wide as too narrow.", "r²SCAN+U can choose the wrong magnetic order, or give one to a crystal that really has none."], "caution": "Some of these results are doubtful; see the notes after them.", "values": {"neel_temperature_K": null, "mean_field_temperature_K": null, "curie_weiss_temperature_K": 21, "model_keeps_the_order": null, "magnon_bandwidth_meV": null, "mean_spins_with_what_they_induce_μB": {"Mn1": 3.0, "Mn2": 4.0}, "chief_couplings": [{"pair": "Mn1–Mn1", "distance_Å": 2.8, "neighbours": 1, "spins": "parallel", "J_meV": 3.6}, {"pair": "Mn1–Mn1", "distance_Å": 2.87, "neighbours": 1, "spins": "parallel", "J_meV": 6.8}, {"pair": "Mn1–Mn1", "distance_Å": 5.67, "neighbours": 2, "spins": "parallel", "J_meV": -1.4}, {"pair": "Mn2–Mn2", "distance_Å": 2.84, "neighbours": 1, "spins": "opposed", "J_meV": -13.3}, {"pair": "Mn1–Mn2", "distance_Å": 3.3, "neighbours": 2, "spins": "parallel", "J_meV": 8.1}, {"pair": "Mn1–Mn2", "distance_Å": 3.51, "neighbours": 2, "spins": "half opposed", "J_meV": -1.9}, {"pair": "Mn1–Mn2", "distance_Å": 5.35, "neighbours": 2, "spins": "half opposed", "J_meV": -0.39}]}, "measured": ["Measured: Curie-Weiss temperature -415 K (single crystal, Curie-Weiss fit above 55 K, magnetic susceptibility)."], "structure": {"cell": {"a": 7.155, "b": 8.408, "c": 5.67}, "sites": [["Lu", "4g", 0.1357, 0.3299, 0], ["Mn", "4e", 0, 0, 0.2535], ["Mn", "4h", 0.0863, 0.652, 0.5], ["O", "4f", 0, 0.5, 0.2682], ["O", "4g", 0.1643, 0.0588, 0], ["O", "4h", 0.1501, 0.071, 0.5], ["O", "8i", 0.1102, 0.7942, 0.2397]], "relaxed_in": "r²SCAN+U (U = 1.7 eV on Mn)", "starting_structure": "a measured one from the Crystallography Open Database"}, "ground_state": {"method": "r²SCAN+U", "program": "dft", "energy_above_hull_meV_per_atom": 0, "magnetic_order": "antiferromagnetic"}, "notes_on_the_results": {"notes": ["They are fitted to E = −Σ J e·e over pairs of unit vectors, so a positive J favours parallel spins. There are 16 couplings, out to 6.1 Å, which take in those of longer bonds. Of the couplings, 9 are too small to tell from none, and taken as none. The fit misses the energies by 0.39 meV per spin, where those energies span 26 meV per spin. With only 7 of the couplings it misses by 0.77, so the others may be standing in for something else, and the results are rough.", "All of one atom's couplings add up to: Mn1 +23.8, Mn2 +29.6 meV. In such a sum each counts as positive where it favours this order. In the model, parallel spins lie 8.9 meV per spin above this order, with the structure held.", "Cooled in UppASD, the model ends in a spiral or canted state, 0.31 meV per spin below this order. That gain is 2.3% of the cooled state's energy. In that state the Mn1–Mn2 pairs at 3.51 Å that are parallel in this order have a mean cosine of −0.27, and the Mn1–Mn2 pairs at 3.51 Å that are opposed in this order have a mean cosine of −0.27. The gain is under twice what the fit misses its own energies by, so it doesn't show which state is really lower.", "In a classical Monte Carlo (UppASD) the cooled state orders at 33 K, against 107 K in mean field. Since that state isn't the collinear order that was calculated, neither of its temperatures is given as a value.", "With the same couplings, quantum spins that all had one S would have mean-field and Curie–Weiss temperatures (S + 1)/S times as large as these classical ones. But the model's moments differ in size, and if the real spins do too, no such factor holds."]}, "run_times": {"this_property": ["r²SCAN+U single point, 21 runs (spin-polarised): from 21 s (32 atoms, 24 k-points) to 63 s (64 atoms, 16 k-points) on 16 vCPUs, summing to 12 min.", "r²SCAN+U single point, 3 runs (32 atoms, 24 k-points, spin-polarised): 50 to 72 s each on 4 vCPUs (AMD EPYC), summing to 3.0 min.", "UppASD, classical Heisenberg Monte Carlo temperature scan with the model's ground state (16 spins and 68 couplings per cell, supercells of some thousands of spins): 51 s on 16 vCPUs (AMD EPYC).", "Together these used 3.6 vCPU-hours."]}}